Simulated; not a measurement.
{"formula": "C9H7NS", "space_group": "P2_12_12_1", "property": "electric field gradients and quadrupole couplings", "method": {"name": "r²SCAN+rVV10", "program": "dft", "known_error": "In our tests on 74 crystals, 83 quadrupole couplings of various elements lay typically 10% from the measured ones, and within 25% four times in five, though small ones can be far off."}, "notes": ["The gradients are for atoms at rest. Vzz is the tensor's principal value of largest size. A coupling is the size of eQVzz/h, for the isotope's tabulated quadrupole moment Q (Stone, IAEA, INDC(NDS)-0833, 2021). A site's number counts its element's sites in the structure's order.", "Our tests had no ²H, and no ¹⁴N in a molecule. Where water or a CH₃, NH₃ or NH₄ group turns, a measured coupling is an average, and can be far smaller.", "The remaining notes are on the crystal's structure and ground state.", "In a crystal of molecules, the gap in r²SCAN+rVV10 was typically 35 to 45% narrower than by G₀W₀ in our tests."], "structure": {"cell": {"a": 5.67, "b": 8.58, "c": 15.374}, "sites": [["C", "4a", 0.0039, 0.0537, 0.4443], ["C", "4a", 0.0209, 0.193, 0.8483], ["C", "4a", 0.0135, 0.5847, 0.7174], ["C", "4a", 0.0405, 0.4318, 0.9961], ["C", "4a", 0.1078, 0.303, 0.2415], ["C", "4a", 0.1375, 0.913, 0.5639], ["C", "4a", 0.1594, 0.7996, 0.6335], ["C", "4a", 0.2143, 0.1274, 0.46], ["C", "4a", 0.2245, 0.5855, 0.7635], ["H", "4a", 0.0592, 0.7981, 0.2238], ["H", "4a", 0.115, 0.5856, 0.1078], ["H", "4a", 0.1234, 0.0003, 0.7681], ["H", "4a", 0.1979, 0.3608, 0.9969], ["H", "4a", 0.1846, 0.1949, 0.8847], ["H", "4a", 0.2076, 0.7762, 0.9252], ["H", "4a", 0.2383, 0.4987, 0.3142], ["N", "4a", 0.1368, 0.1985, 0.1784], ["S", "4a", 0.1408, 0.9524, 0.0468]], "relaxed_in": "r²SCAN+rVV10", "starting_structure": "a measured one from the Crystallography Open Database"}, "values": {"sites": {"C1": {"Vzz_1e21_V_per_m2": 2.17, "asymmetry": 0.11}, "C2": {"Vzz_1e21_V_per_m2": 2.79, "asymmetry": 0.14}, "C3": {"Vzz_1e21_V_per_m2": 3.81, "asymmetry": 0.06}, "C4": {"Vzz_1e21_V_per_m2": 2.29, "asymmetry": 0.14}, "C5": {"Vzz_1e21_V_per_m2": 3.08, "asymmetry": 0.55}, "C6": {"Vzz_1e21_V_per_m2": -2.13, "asymmetry": 0.38}, "C7": {"Vzz_1e21_V_per_m2": 2.49, "asymmetry": 0.51}, "C8": {"Vzz_1e21_V_per_m2": -2.28, "asymmetry": 0.02}, "C9": {"Vzz_1e21_V_per_m2": 2.98, "asymmetry": 0.01}, "H1": {"Vzz_1e21_V_per_m2": 2.79, "asymmetry": 0.06, "isotope": "2H", "quadrupole_coupling_size_MHz": 0.193, "highest_NQR_line_MHz": 0.148}, "H2": {"Vzz_1e21_V_per_m2": 2.93, "asymmetry": 0.06, "isotope": "2H", "quadrupole_coupling_size_MHz": 0.203, "highest_NQR_line_MHz": 0.155}, "H3": {"Vzz_1e21_V_per_m2": 2.82, "asymmetry": 0.04, "isotope": "2H", "quadrupole_coupling_size_MHz": 0.195, "highest_NQR_line_MHz": 0.148}, "H4": {"Vzz_1e21_V_per_m2": 2.92, "asymmetry": 0.06, "isotope": "2H", "quadrupole_coupling_size_MHz": 0.202, "highest_NQR_line_MHz": 0.155}, "H5": {"Vzz_1e21_V_per_m2": 2.83, "asymmetry": 0.07, "isotope": "2H", "quadrupole_coupling_size_MHz": 0.196, "highest_NQR_line_MHz": 0.15}, "H6": {"Vzz_1e21_V_per_m2": 2.94, "asymmetry": 0.07, "isotope": "2H", "quadrupole_coupling_size_MHz": 0.203, "highest_NQR_line_MHz": 0.156}, "H7": {"Vzz_1e21_V_per_m2": 2.85, "asymmetry": 0.07, "isotope": "2H", "quadrupole_coupling_size_MHz": 0.197, "highest_NQR_line_MHz": 0.151}, "N": {"Vzz_1e21_V_per_m2": -9.27, "asymmetry": 0.22, "Vzz_axis": "at 57° to its shortest bond (to C)", "isotope": "14N", "quadrupole_coupling_size_MHz": 4.58, "highest_NQR_line_MHz": 3.68}, "S": {"Vzz_1e21_V_per_m2": 15.8, "asymmetry": 0.45, "isotope": "33S", "quadrupole_coupling_size_MHz": 26.6, "highest_NQR_line_MHz": 13.7}}}, "ground_state": {"method": "r²SCAN+rVV10", "program": "dft", "energy_above_hull_meV_per_atom": 215, "magnetic_order": "none"}, "notes_on_the_results": {"notes": ["By Löwdin's projections, N's p orbital along the axis of Vzz holds 1.62 electrons, and the two across it 1.15 each on average. These counts move charge from anions to cations, so they compare only between sites with like neighbours, and to about 0.03 electron. In our tests such counts followed large changes of a gradient, but not always those of about 10%.", "The remaining notes are on the crystal's structure and ground state.", "Its volume ends 6% smaller than in the measured structure from which it began. The calculation leaves out thermal and zero-point expansion."]}, "run_times": {"this_property": ["r²SCAN+rVV10 single point with electric field gradients (72 atoms, 60 k-points): 53 s on 16 vCPUs (Intel Xeon).", "r²SCAN+rVV10 single point (72 atoms, 60 k-points): 55 s on 16 vCPUs (Intel Xeon).", "Together these used 29 vCPU-minutes."]}}